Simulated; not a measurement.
{"material": "amorphous Si₅₈B₄₂ oxynitride with 36% N", "nominal_atomic_percent": {"B": 16.69, "N": 21.7, "O": 38.57, "Si": 23.04}, "how_its_cells_were_made": "The learned potential PET-MAD-S 1.6 cooled 6 melts of about 99 atoms (starting temperature 3700 to 4300 K) at 100 to 120 K/ps, with its pressure corrected to DFT's, to 45% of their starting temperature, and then to 300 K in a few ps. VASP, in r²SCAN+rVV10 without spin, then relaxed each glass's atoms and volume at 0 K. Springs kept the hot anions from pairing. So fast a quench leaves more disorder than a real glass has, and the composition may really crystallise or unmix.", "caution": "Some of these results are doubtful; see the notes after them.", "cell": "Number 1 of 6. One cell's values scatter about the glass's.", "atoms_in_the_cell": {"B": 17, "N": 21, "O": 38, "Si": 22}, "structure": {"method": "A learned potential's quench, last relaxed in r²SCAN+rVV10 by our DFT code.", "cubic_cell_side_angstrom": 10.895, "positions_angstrom": {"B": [[0.18, 2.18, 1.48], [1.58, 6.84, 5.9], [1.99, 4.88, 0.11], [5.1, 9.98, 7.85], [9.1, 0.96, 2.71], [3.22, 7.74, 3.93], [7.61, 10.43, 4.28], [9.91, 3.24, 8.5], [9.44, 6.9, 2.0], [5.25, 4.25, 7.85], [4.49, 3.66, 5.61], [7.22, 4.03, 0.06], [8.63, 10.13, 10.49], [8.99, 5.26, 9.55], [5.57, 6.54, 3.42], [9.81, 0.93, 0.38], [7.52, 3.17, 8.04]], "N": [[9.99, 10.58, 10.61], [9.7, 5.66, 2.72], [6.92, 6.64, 3.63], [7.41, 0.08, 10.61], [2.1, 9.73, 0.52], [8.19, 4.63, 5.08], [3.78, 3.99, 4.5], [3.04, 3.85, 0.39], [2.52, 6.73, 5.01], [1.38, 0.09, 9.08], [7.86, 4.91, 10.3], [8.1, 8.8, 10.28], [1.07, 2.01, 0.26], [8.8, 10.6, 3.41], [0.05, 8.36, 9.68], [10.22, 1.08, 1.77], [4.24, 6.57, 3.39], [6.68, 4.25, 7.55], [6.72, 2.82, 0.55], [4.14, 0.6, 4.49], [0.49, 7.07, 6.68]], "O": [[1.63, 5.15, 3.25], [8.85, 7.41, 5.6], [9.65, 6.98, 0.68], [8.82, 3.08, 7.68], [0.93, 5.32, 0.82], [9.16, 6.54, 9.05], [6.57, 6.68, 6.21], [3.99, 10.39, 8.56], [9.1, 1.95, 10.65], [2.35, 8.04, 2.84], [8.24, 2.0, 2.78], [8.93, 7.99, 2.7], [6.23, 9.57, 8.49], [6.99, 2.21, 8.88], [1.89, 10.59, 3.24], [4.78, 4.18, 9.13], [10.65, 8.9, 4.56], [3.67, 1.1, 0.02], [2.53, 2.64, 8.9], [2.07, 8.66, 8.08], [4.14, 10.5, 2.03], [7.2, 9.17, 4.72], [10.88, 2.3, 8.5], [3.8, 8.82, 4.61], [10.28, 9.12, 7.22], [2.52, 10.54, 6.4], [5.05, 9.51, 10.81], [5.68, 2.18, 3.01], [5.09, 9.96, 6.5], [0.08, 9.22, 2.03], [4.35, 4.33, 6.85], [2.22, 5.26, 9.66], [7.24, 4.36, 2.53], [10.01, 4.37, 9.25], [5.47, 2.63, 5.67], [6.89, 0.6, 4.71], [0.16, 3.27, 2.28], [2.86, 1.95, 2.39]], "Si": [[2.73, 2.24, 0.81], [2.47, 10.24, 8.0], [7.2, 5.16, 6.23], [9.4, 7.7, 10.15], [1.69, 9.35, 2.18], [0.7, 9.89, 10.3], [7.34, 7.6, 5.04], [1.21, 1.79, 9.42], [3.05, 5.35, 4.03], [9.84, 9.23, 3.17], [6.52, 9.6, 10.09], [0.51, 8.21, 8.05], [3.76, 10.4, 0.45], [3.27, 0.54, 3.06], [10.22, 8.16, 5.91], [3.84, 10.16, 5.48], [7.5, 1.73, 10.34], [0.36, 4.88, 2.3], [8.16, 5.24, 3.54], [6.95, 2.8, 2.26], [5.57, 1.52, 4.5], [3.24, 3.95, 9.57]]}}, "density": {"method": "The volume that VASP's r²SCAN+rVV10 gave after the learned potential's quench.", "known_error": "It was 4% from the measured density (root mean square) in 45 oxide glasses and dense films.", "g_per_cm3": 2.19}, "thermal_conductivity": {"method": "Calculated by the harmonic theory of Allen and Feldman, in r²SCAN+rVV10 without spin, by our plane-wave PAW DFT code. That relaxed the cell's atoms again at its volume, to 0.003 eV/Å, and found its force constants by perturbation theory, at 500 eV and Γ. They were interpolated to 4×4×4 wavevectors, with the long-ranged forces of the Born charges. A mode's diffusivity sums its couplings to the others by the heat flux, and we gave that sum's delta function a Gaussian's standard deviation of 1.9 meV, which is four spacings of the lower half of the modes. The modes have Bose–Einstein statistics, and the structure is frozen at every temperature. Anharmonicity, the long free paths of sound waves, any electrons' heat and a film's interfaces are left out.", "known_error": "It usually reads low, and it failed its check on films. For about 55 bulk oxide glasses at room temperature, it gave a median 0.8 of the measured value, and 0.65 to 1.1 for eight in ten. About a quarter of those were measured as diffusivities, which we multiplied by our own heat capacities. For 19 oxide and nitride films the median was 0.8 too, but that range was 0.5 to 1.6, and it predicted the changes between one laboratory's films no better than assuming none. In–Zn and In–Ga–Zn oxides read 0.45 to 0.75, and no oxide of Hf or Zr could be checked. Other temperatures are nearly unchecked, and the cold values can be much lower still, as Si₃N₄'s was at 100 K.", "at_300_k_w_per_m_k": 0.802, "along_x_y_and_z_at_300_k_w_per_m_k": [0.853, 0.792, 0.759], "by_temperature_w_per_m_k": {"100 K": 0.35, "150 K": 0.511, "200 K": 0.634, "250 K": 0.728, "300 K": 0.802, "400 K": 0.907, "500 K": 0.975, "600 K": 1.02}}, "dielectric_response": {"method": "Perturbation theory in r²SCAN+rVV10 by our DFT code, on a shifted 2×2×2 mesh, with the ions' part from the harmonic modes at Γ. One soft mode can dominate that part in a cell.", "known_error": "These weren't themselves checked against measurements. In 356 oxide cells both constants were a median 2% above those of a method in VASP, whose static constant erred by about 25% against measured oxides. That one was 1.6 to 1.8 times too high for five of nine films with much La or Zr, and only 0.4 to 0.6 of the four highest measured constants, those of Nb₂O₅, SrTa₂O₆, LaLuO₃ and a bismuth borate.", "electronic_dielectric_constant": 2.6, "static_dielectric_constant": 4.59, "mean_born_charges_e": {"B": 2.08, "N": -1.97, "O": -1.69, "Si": 3.19}}, "notes_on_the_results": {"caution": ["In this cell, as last relaxed in r²SCAN+rVV10 by our DFT code, boron has only two neighbours within 2 Å at 3 of 17 sites. The learned potential's fast quench often leaves such atoms, which a real glass needn't have. In r²SCAN+rVV10, cells with them typically have a harmonic mode at 1,800 to 2,100 cm⁻¹, which cells without them lack."]}, "run_times": ["r²SCAN+rVV10 relaxation, perturbation theory with a field and Allen–Feldman sums in our DFT code (98 atoms): 358 s on 16 vCPUs (AMD EPYC)."]}